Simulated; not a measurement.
{"formula": "Co5Ir", "space_group": "Cmmm", "property": "magnetic moments under pressure", "method": {"name": "r²SCAN, from cells of slightly less and more volume with the shape and atoms relaxed, at 0 K", "program": "dft", "known_error": "In our tests of r²SCAN on three strongly magnetic metals, the net moment's fall with pressure was within 12% of the measured one in two of them, but three times too small in YFe₂, and in 29 crystals whose d ln m/d ln V was 1 or more, another meta-GGA found no magnetic order in half, and typically differed by a factor of two in the rest."}, "notes": ["The values leave out spin–orbit coupling.", "The remaining notes are on the crystal's structure and ground state.", "r²SCAN puts the magnetic metals Cr, Fe and Co too low in energy beside many of their compounds, so one that has been made can seem unstable, most of all where that element is among its competing phases.", "The magnetic orders were compared without spin–orbit coupling, which is strong on Ir, and can change which is lowest.", "r²SCAN can give a metal moments that are too large, or that the real one lacks, and can choose the wrong order."], "structure": {"cell": {"a": 3.612, "b": 10.766, "c": 3.589}, "sites": [["Co", "2a", 0, 0, 0], ["Co", "4i", 0, 0.3292, 0], ["Co", "4j", 0, 0.1697, 0.5], ["Ir", "2c", 0.5, 0, 0.5]], "relaxed_in": "r²SCAN", "starting_structure": "a calculated one from the Alexandria database"}, "values": {"log_moment_slope_with_log_volume": 0.61, "hydrostatic_bulk_modulus_GPa": 209}, "ground_state": {"method": "r²SCAN", "program": "dft", "energy_above_hull_meV_per_atom": 19, "magnetic_order": "ferromagnetic"}, "notes_on_the_results": {"notes": ["With 2% less and more volume (steps of 0.02 in ln V), and the shape and atoms relaxed, in the same magnetic order, the pressure changes by +4.30 and −4.04 GPa, which is a bulk modulus of 209 GPa. Each 1% of volume changes a by 0.35%, b by 0.27% and c by 0.38%.", "The integral of the spin density's size, which is 1.96 μB per atom, changes by −1.39% when squeezed and by +1.07% when stretched, so d ln m/d ln V is 0.61. The net moment changes by −0.157 and +0.114 μB per formula unit."]}, "run_times": {"this_property": ["r²SCAN relaxation in a fixed cell, 8 runs (6 atoms, 1,344 k-points, spin-polarised): from 10 s (1 step) to 42 s (3 steps) on 16 vCPUs, summing to 3.1 min."]}}